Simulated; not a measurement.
{"formula": "Au4SnBi2Sb", "space_group": "I4/mmm", "property": "orbital make-up of the electronic states", "method": {"name": "r²SCAN+rVV10, with Löwdin's projections of the states", "program": "our DFT code", "known_error": "In our tests on 61 crystals, our DFT code and VASP agreed within 0.05 eV on a centre and 1 point on a share nine times in ten, but another choice of orbitals often changes a share by 10 to 60% of itself, and typically moves a centre by 0.1 eV, or by 0.3 for an early metal's d and 0.7 for a metal's p."}, "notes": ["Our DFT code projects the states on free atoms' orbitals, made orthogonal by Löwdin's method, and our own script averages over energy, so counts and shares are approximate.", "A shell's centre is the mean energy of the middle 80% of its filled states, over all its element's atoms, and its marks are the means around their 10% and 90% points. Its count includes its share of the bonds, so a formally empty shell has one too.", "Energies are from the Fermi level, and states are counted down to −12 eV, or −17 for Sn 5s, Sn 5p, Bi 6s, Bi 6p, Sb 5s and Sb 5p. A shell may have gaps between its marks, so its centre is a mean and needn't be a level. Weight in a distant band can pull a mark far out, and the centre too.", "Densities of states are of both spins, and are converged to about 5%, except beside narrow peaks and in dips. Those at the Fermi level are averaged over about 0.1 eV, so beside a steep edge they take in its tail.", "The rest of the states lies in shells that aren't named, such as most elements' outer s, or in no orbital, as between the atoms. Most metals' empty p shells aren't projected on, so their neighbours' counts and shares take in part of that weight.", "These states are calculated without spin–orbit coupling, which would split Au 5d, Bi 6p, Sb 5p and Sn 5p."], "structure": {"cell": {"a": 5.765, "c": 11.529}, "sites": [["Au", "4c", 0, 0.5, 0], ["Au", "4e", 0, 0, 0.2476], ["Sn", "2a", 0, 0, 0], ["Bi", "4d", 0, 0.5, 0.25], ["Sb", "2b", 0, 0, 0.5]], "relaxed_in": "r²SCAN+rVV10", "starting_structure": "a calculated one from the Alexandria database"}, "values": {"filled_shells": {"Au 5d": {"electrons_per_atom": 9.6, "centre_eV": -4.8, "lower_mark_eV": -5.8, "upper_mark_eV": -3.6}, "Sn 5s": {"electrons_per_atom": 1.8, "centre_eV": -7.03, "lower_mark_eV": -8.8, "upper_mark_eV": -1.7}, "Sn 5p": {"electrons_per_atom": 2.5, "centre_eV": -3.45, "lower_mark_eV": -6.5, "upper_mark_eV": -0.5}, "Bi 6s": {"electrons_per_atom": 1.9, "centre_eV": -11.07, "lower_mark_eV": -12.3, "upper_mark_eV": -3.9}, "Bi 6p": {"electrons_per_atom": 3.2, "centre_eV": -3.43, "lower_mark_eV": -6.4, "upper_mark_eV": -0.5}, "Sb 5s": {"electrons_per_atom": 1.9, "centre_eV": -9.26, "lower_mark_eV": -10.5, "upper_mark_eV": -2.7}, "Sb 5p": {"electrons_per_atom": 3.4, "centre_eV": -3.35, "lower_mark_eV": -6.2, "upper_mark_eV": -0.5}}, "states_at_the_fermi_level_per_eV_per_atom": 0.4, "mean_states_per_eV_per_atom_in_ranges_from_the_fermi_level": {"−1.5 to 0 eV": 0.45, "−0.3 to 0 eV": 0.42, "0 to 0.3 eV": 0.43, "0 to 1.5 eV": 0.45}, "shares_at_the_fermi_level_percent": {"Bi 6p": 37, "Sb 5p": 18, "Sn 5p": 16, "Au 5d": 13, "Bi 6s": 2, "Sn 5s": 1, "Sb 5s": 1, "the rest": 13}, "states_at_the_fermi_level_per_eV_per_atom_of_its_element": {"Au 5d": 0.1, "Sn 5s": 0.047, "Sn 5p": 0.51, "Bi 6s": 0.026, "Bi 6p": 0.6, "Sb 5s": 0.036, "Sb 5p": 0.57}}, "ground_state": {"method": "r²SCAN+rVV10", "program": "our DFT code", "energy_above_hull_meV_per_atom": 46, "magnetic_order": "none"}, "notes_on_the_results": {"notes": ["Within 1.5 eV of the Fermi level the density of states, per eV and atom and averaged over about 0.1 eV, is highest (0.49) at +1.05 eV. Within 1.5 eV of the Fermi level it is lowest (0.39) at the lower end of that range.", "The remaining notes are on the crystal's structure and ground state.", "The crystal's relaxation began in space group Fmmm with 8 atoms in the primitive cell, and ended within 0.03 Å of the higher symmetry of space group I4/mmm."]}, "run_times": {"this_property": ["Our DFT code, r²SCAN+rVV10 single point with density of states (8 atoms, 7×7×7 k-mesh, 13×13×13 k-mesh for the density of states): 38 s on 16 vCPUs (AMD EPYC)."]}}